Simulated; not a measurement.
{"formula": "Ba3P3O10Cl", "space_group": "Pca2_1", "property": "spin–orbit splittings at the band edges", "method": {"name": "r²SCAN with spin–orbit coupling", "program": "dft", "known_error": "In our tests on 11 semiconductors with no atom heavier than tellurium, r²SCAN's split-off energies were typically 5% under the measured ones (in Carrier and Wei, arXiv:cond-mat/0403409), while its gaps are usually too narrow, and its spin splittings have had only one test against measurement (Sakano et al., arXiv:1205.3005)."}, "notes": ["The bands, and so the gap, were made self-consistent with spin–orbit coupling, with no atom moved.", "The remaining notes are on the crystal's structure and ground state.", "The gap in r²SCAN is typically 20 to 30% too narrow, by our tests."], "values": {"r²SCAN_gap_without_the_coupling_eV": 6.02, "r²SCAN_gap_with_the_coupling_eV": 6.02, "valence_top_at": "Γ", "conduction_bottom_at": "Γ", "valence_spin_splitting_meV": 0, "valence_spin_splitting_coefficient_α_eV_Å": "under 0.05", "conduction_spin_splitting_meV": 0, "conduction_spin_splitting_coefficient_α_eV_Å": "under 0.05"}, "structure": {"cell": {"a": 14.265, "b": 5.607, "c": 14.203}, "sites": [["Ba", "4a", 0.0582, 0.0126, 0], ["Ba", "4a", 0.1838, 0.5013, 0.4265], ["Ba", "4a", 0.2027, 0.9981, 0.7127], ["P", "4a", 0.0327, 0.4997, 0.6537], ["P", "4a", 0.0833, 0.5132, 0.8605], ["P", "4a", 0.1789, 0.4904, 0.1306], ["O", "4a", 0.0085, 0.5159, 0.9361], ["O", "4a", 0.0243, 0.5377, 0.7637], ["O", "4a", 0.0484, 0.2415, 0.6315], ["O", "4a", 0.0686, 0.4099, 0.1247], ["O", "4a", 0.0988, 0.6769, 0.6103], ["O", "4a", 0.1381, 0.2809, 0.8577], ["O", "4a", 0.1469, 0.731, 0.8652], ["O", "4a", 0.1864, 0.7347, 0.0854], ["O", "4a", 0.2096, 0.4855, 0.2322], ["O", "4a", 0.2219, 0.2904, 0.072], ["Cl", "4a", 0.1204, 0.9979, 0.3605]], "relaxed_in": "r²SCAN", "starting_structure": "a measured one from the Crystallography Open Database"}, "ground_state": {"method": "r²SCAN", "program": "dft", "energy_above_hull_meV_per_atom": 0, "magnetic_order": "none"}, "notes_on_the_results": {"notes": ["Without the coupling, neither edge is a threefold level that lies clear of the other bands, so no split-off energy is given.", "Spins at the valence edge: the band's two branches lie within 1 meV of each other. Near Γ they have no splitting that is linear in k, or one with a coefficient under 0.05 eV Å. The fit gives about 0.008, which is too small to be resolved here.", "Spins at the conduction edge: the band's two branches lie within 1 meV of each other. Near Γ they have no splitting that is linear in k, or one with a coefficient under 0.05 eV Å. The fit gives about 0.018, which is too small to be resolved here."]}, "run_times": {"this_property": ["r²SCAN+SOC single point with band energies (68 atoms, 8 k-points, with a search for the band edges over many further k-points): 39 min on 16 vCPUs (Intel Xeon)."]}}